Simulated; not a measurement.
{"formula": "Cs2MnPdBr6", "space_group": "Fm-3m", "property": "Bader charges", "method": {"name": "r²SCAN+U+rVV10 (U = 1.7 eV on Mn), with Bader's analysis of the density", "program": "our DFT code", "known_error": "In our tests on over 100 crystals, our DFT code's and VASP's mean charges of an element differed by 0.01 e in the median, and by about 0.3 e at most, in perchlorates, where our DFT code's match a calculation with all the electrons."}, "notes": ["A Bader charge is not an oxidation state: in a salt it's usually smaller, and in an alloy it also counts how the atoms share the space.", "Our own script averages the atoms' charges, and gives any maximum of the density on a bond between two like atoms of a non-metal or metalloid to those atoms.", "The remaining notes are on the crystal's structure and ground state.", "r²SCAN+U+rVV10 can choose the wrong magnetic order, or give one to a crystal that really has none."], "caution": "The crystal's structure or ground state is in some doubt; see the notes after the results.", "values": {"mean_charges_e": {"Cs": 0.85, "Mn": 1.36, "Pd": 0.66, "Br": -0.62}, "mean_basin_volumes_Å3": {"Cs": 35.7, "Mn": 11.8, "Pd": 16.9, "Br": 33.4}}, "structure": {"cell": {"a": 10.632}, "sites": [["Cs", "8c", 0.25, 0.25, 0.25], ["Mn", "4a", 0, 0, 0], ["Pd", "4b", 0.5, 0.5, 0.5], ["Br", "24e", 0.2492, 0, 0]], "relaxed_in": "r²SCAN+U+rVV10 (U = 1.7 eV on Mn)", "starting_structure": "a calculated one from the Open Quantum Materials Database"}, "ground_state": {"method": "r²SCAN+U+rVV10", "program": "our DFT code", "energy_above_hull_meV_per_atom": 45, "magnetic_order": "ferrimagnetic"}, "notes_on_the_results": {"notes": ["The remaining notes are on the crystal's structure and ground state.", "The crystal has moments on Pd, which has no U, and in our tests on such compounds so narrow a gap in r²SCAN+U+rVV10 was typically a seventh of HSE06's."]}, "run_times": {"this_property": ["Our DFT code, r²SCAN+U+rVV10 single point with Bader charges (10 atoms, 5×5×5 k-mesh, spin-polarised): 57 s on 4 vCPUs (Intel Xeon)."]}}